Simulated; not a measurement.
{"formula": "Y2(CN2)3", "space_group": "C2/m", "property": "Seebeck coefficient against doping and temperature", "of": {"carriers": "electrons"}, "method": {"name": "Boltzmann equation at a constant relaxation time, on r²SCAN's bands with spin–orbit coupling", "program": "The DFT code and BoltzTraP2 26.3.1", "known_error": "In our only tests with gaps over 1 eV in r²SCAN, on three oxides and TiCoSb, whose gaps reach 2.2 eV, it fell short of all 14 measured coefficients, typically by a third."}, "notes": ["BoltzTraP2 interpolated the bands from 517 k-points that symmetry leaves distinct, and misses further points near the edges by about 1 meV.", "Each mass is that of one parabolic band with as many electrons and the same conductivity or Seebeck coefficient.", "While one sign of carrier conducts, the coefficient depends on how the relaxation time changes with energy, and not on its length. The second set of values has scattering in proportion to the density of states, which in doped crystals missed measurements by more, nearly always falling short, and sometimes had the wrong sign.", "The highest power factor is sought among the dopings of 10¹⁷ to 10²¹ per cm³ that give the coefficient the carriers' own sign, and leave the Fermi level within 0.5 eV of the gap.", "Doping only moves the Fermi level in the static crystal's bands, which is crude at 10²¹ per cm³. Phonon drag and polarons are left out, and whether the crystal can be so doped or so heated isn't calculated.", "The remaining notes are on the crystal's structure and ground state.", "The gap in r²SCAN is typically 20 to 30% too narrow, by our tests."], "caution": "Some of these results are doubtful; see the notes after them.", "values": {"net_doping_per_cm3": [1e+18, 1e+19, 1e+20, 1e+21], "seebeck_coefficient_microvolt_per_K": {"300 K": [-595, -397, -199, -36], "600 K": [-653, -455, -256, -70], "900 K": [-686, -488, -290, -96]}, "seebeck_coefficient_with_scattering_by_density_of_states_microvolt_per_K": {"300 K": [-588, -390, -196, -35], "600 K": [-651, -453, -255, -67], "900 K": [-683, -485, -286, -89]}, "seebeck_coefficient_by_axis_microvolt_per_K": {"best conducting": {"300 K": [-594, -396, -198, -36], "600 K": [-652, -454, -256, -69], "900 K": [-685, -487, -288, -95]}, "second": {"300 K": [-599, -401, -204, -40], "600 K": [-660, -462, -263, -75], "900 K": [-693, -494, -296, -99]}, "third": {"300 K": [-595, -397, -199, -39], "600 K": [-655, -457, -259, -75], "900 K": [-692, -493, -295, -106]}}, "conductivity_over_relaxation_time_1e18_per_ohm_m_s": {"300 K": [0.034, 0.34, 3.4, 32], "600 K": [0.033, 0.33, 3.3, 31], "900 K": [0.032, 0.32, 3.2, 31]}, "conductivity_over_relaxation_time_by_axis_1e18_per_ohm_m_s": {"best conducting": {"300 K": [0.087, 0.87, 8.6, 81], "600 K": [0.085, 0.85, 8.4, 79], "900 K": [0.082, 0.82, 8.2, 77]}, "second": {"300 K": [0.012, 0.12, 1.2, 12], "600 K": [0.012, 0.12, 1.2, 12], "900 K": [0.012, 0.12, 1.2, 12]}, "third": {"300 K": [0.003, 0.03, 0.3, 2.9], "600 K": [0.0029, 0.029, 0.29, 2.9], "900 K": [0.0029, 0.029, 0.29, 2.9]}}, "fermi_level_above_the_conduction_band_bottom_eV": {"300 K": [-0.12, -0.06, 0.01, 0.19], "600 K": [-0.29, -0.17, -0.04, 0.19], "900 K": [-0.46, -0.28, -0.1, 0.18]}, "conductivity_mass_in_electron_masses": {"300 K": [0.83, 0.83, 0.84, 0.88], "600 K": [0.85, 0.85, 0.85, 0.9], "900 K": [0.87, 0.87, 0.87, 0.92]}, "seebeck_mass_in_electron_masses": {"300 K": [2.2, 2.2, 2.1, 1.2], "600 K": [1.7, 1.7, 1.7, 1.2], "900 K": [1.5, 1.5, 1.4, 1.1]}, "highest_power_factor_over_relaxation_time_1e10_W_per_m_K2_s": {"300 K": 14, "600 K": 26, "900 K": 37}, "doping_at_that_power_factor_per_cm3": {"300 K": 1e+20, "600 K": 3e+20, "900 K": 4e+20}, "seebeck_coefficient_at_that_power_factor_microvolt_per_K": {"300 K": -167, "600 K": -171, "900 K": -174}, "gap_of_these_bands_eV": 2.78}, "structure": {"cell": {"a": 14.299, "b": 3.779, "c": 5.219, "beta": 95.94}, "sites": [["Y", "4i", 0.1342, 0, 0.5704], ["C", "2a", 0, 0, 0], ["C", "4i", 0.3284, 0, 0.9057], ["N", "4i", 0.0119, 0, 0.2354], ["N", "4i", 0.31, 0, 0.6682], ["N", "4i", 0.3434, 0, 0.1376]], "relaxed_in": "r²SCAN", "starting_structure": "a calculated one from the Materials Cloud three-dimensional crystals database, as copied in the data set Massive Atomic Diversity"}, "ground_state": {"method": "r²SCAN", "program": "dft", "energy_above_hull_meV_per_atom": 0, "magnetic_order": "none"}, "notes_on_the_results": {"notes": ["The bands have a gap of 2.78 eV, against a gap of 2.78 eV without spin–orbit coupling.", "Within 0.3 eV of their bottom, the conduction bands have minima at the zone-boundary point k = (0.5, 0.5, 0) (one valley). Here k is in the reciprocal axes of the conventional cell. Valleys with a barrier of under 15 meV between them count as one.", "The values without an axis are for grains of all orientations side by side. In so low a symmetry the axes are the conductivity's principal ones, which are found anew at each doping and temperature. It can conduct under 5% as well along the third as it does at best, so the coefficient there is of little use."]}, "run_times": {"this_property": ["r²SCAN+SOC single point with band energies, 3 runs (11 atoms, 72 k-points): from 18 s (bands at 86 k-points) to 60 s (bands at 257 k-points) on 16 vCPUs (AMD EPYC), summing to 2.2 min.", "BoltzTraP2, band interpolation and Boltzmann transport (11 atoms, 5 bands, 517 irreducible k-points): 7 s on 4 vCPUs (AMD EPYC).", "BoltzTraP2, band interpolation and search for valleys (11 atoms, 5 bands, 517 irreducible k-points): 7 s on 4 vCPUs (AMD EPYC).", "Together these used 36 vCPU-minutes."]}}